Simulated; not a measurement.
{"formula": "NaLiCeS3", "space_group": "P2_1/m", "property": "Bader charges", "method": {"name": "r²SCAN, with Bader's analysis of the density", "program": "our DFT code", "known_error": "In our tests on over 100 crystals, our DFT code's and VASP's mean charges of an element differed by 0.01 e in the median, and by about 0.3 e at most, in perchlorates, where our DFT code's match a calculation with all the electrons."}, "notes": ["Sites are numbered by element in the order of the structure's list, and are given only where an element's atoms differ by 0.05 e or more.", "A Bader charge is not an oxidation state: in a salt it's usually smaller, and in an alloy it also counts how the atoms share the space.", "Our own script averages the atoms' charges, and gives any maximum of the density on a bond between two like atoms of a non-metal or metalloid to those atoms.", "The remaining notes are on the crystal's structure and ground state.", "r²SCAN leaves the 4f electron of trivalent Ce at the Fermi level, which can make an insulator a metal. A partly filled 4f shell has several states in r²SCAN, and a calculation can end in one that is up to 0.1 eV per atom above the lowest.", "The gap in r²SCAN is typically 20 to 30% too narrow, by our tests."], "caution": "The crystal's structure or ground state is in some doubt; see the notes after the results.", "values": {"mean_charges_e": {"Na": 0.86, "Li": 0.91, "Ce": 1.95, "S": -1.24}, "charges_of_unlike_sites_e": {"S1": -1.32, "S2": -1.18, "S3": -1.22}, "mean_basin_volumes_Å3": {"Na": 9.2, "Li": 4.0, "Ce": 18.5, "S": 33.4}}, "structure": {"cell": {"a": 6.876, "b": 4.073, "c": 9.435, "beta": 91.73}, "sites": [["Na", "2e", 0.0872, 0.25, 0.1776], ["Li", "2e", 0.7928, 0.25, 0.4806], ["Ce", "2e", 0.4052, 0.25, 0.8109], ["S", "2e", 0.0842, 0.25, 0.6594], ["S", "2e", 0.4431, 0.25, 0.3345], ["S", "2e", 0.7246, 0.25, 0.0088]], "relaxed_in": "r²SCAN", "starting_structure": "a calculated one from the Alexandria database"}, "ground_state": {"method": "r²SCAN", "program": "our DFT code", "energy_above_hull_meV_per_atom": 37, "magnetic_order": "none"}, "notes_on_the_results": {"notes": ["The remaining notes are on the crystal's structure and ground state.", "The crystal's relaxation moved far from the starting structure.", "Its Ce comes out tetravalent, with no moment, which is doubtful in a compound without N, O, F or Cl: in our tests Ce was trivalent in all 30 such compounds that had a gap and a measured structure, though most of their formulas ask for that. So the real crystal, if it exists, may have moments on Ce, and then a narrower gap or none, whatever the method's usual error."]}, "run_times": {"this_property": ["Our DFT code, r²SCAN single point with Bader charges (12 atoms, 144 k-points): 78 s on 4 vCPUs (Intel Xeon)."]}}